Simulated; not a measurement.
{"formula": "V6CoAu", "space_group": "Pm-3", "property": "relaxed structure and formation energy", "method": {"name": "r²SCAN", "program": "our DFT code", "known_error": "On magnetic metals in our tests, it missed measured formation enthalpies by 0.08 eV per atom and volumes by 2% on average. Its competing phases and elements may have used any of our builds. Put on one zero, their energies agreed within 0.13 meV per atom in nine of ten, but about one magnetic run in fifty ended in another state."}, "notes": ["A learned potential took the relaxation's first steps, and DFT finished it. No distortion of lower symmetry was looked for, except any that an order of spins or orbitals brings, so the crystal may be unstable against one.", "The values with spin–orbit coupling rest on a further run, with no atom moved and the spins started along c. All the others leave it out. In our tests on six compounds, our DFT code and VASP differed by 0.01 eV per atom on average in the coupling's effect on the formation energy.", "The hull is built from a list of measured and predicted phases of these elements, in the same method. Most of those were relaxed by a learned potential and then loosely by DFT, which in a few left the potential's cell as it was.", "In our tests the cohesive energies of 22 transition metals missed by 0.4 eV per atom on average, and a compound carries its elements' errors in proportion.", "The states at the Fermi level are averaged over about 0.1 eV.", "The formation energy is relative to bcc V, ferromagnetic fcc Co (lower in r²SCAN than its usual form) and fcc Au.", "Our list of phases has no other structure of this formula, so none was compared.", "r²SCAN puts the magnetic metals Cr, Fe and Co too low in energy beside many of their compounds, so one that has been made can seem unstable, most of all where that element is among its competing phases. In our tests, the formation energies of CoSb, Co₂P, Zr₂Co, HfCo₂, FeGe, FeSi and Cr₃Si lay about 0.1 to 0.2 eV per atom above measured ones, but those of Pt's alloys with Cr or Fe (CrPt₃, FePt, FePt₃ and Fe₃Pt) lay about as far below.", "r²SCAN can give a metal moments that are too large, or that the real one lacks, and can choose the wrong order."], "caution": "Some of these results are doubtful; see the notes after them.", "values": {"formation_energy_eV_per_atom": -0.09, "energy_above_hull_meV_per_atom": 50, "cohesive_energy_eV_per_atom": 4.61, "band_gap_eV": 0.0, "states_at_fermi_level_per_eV_per_atom": 1.12, "unenhanced_sommerfeld_coefficient_mJ_per_K2_per_mol_of_atoms": 2.65, "density_g_per_cm3": 8.71, "volume_Å3_per_atom": 13.39, "magnetic_order": "ferrimagnetic", "kind_of_order_is_decided_in_this_method": false, "net_moment_μB_per_formula_unit": 0.46, "formation_energy_with_spin_orbit_eV_per_atom": -0.112, "band_gap_with_spin_orbit_eV": 0.0, "states_at_fermi_level_with_spin_orbit_per_eV_per_atom": 1.14, "dimensions_of_bonding": 3, "is_polar": false, "nearest_neighbours_Å": {"V–V": 2.28, "V–Co": 2.63, "V–Au": 2.68}, "neighbours": {"V": "10 V (1 at 2.28, 1 at 2.46 and 8 at 2.91 Å), 2 Co at 2.63 Å and 2 Au at 2.68 Å", "Co": "12 V at 2.63 Å [distorted icosahedron]", "Au": "12 V at 2.68 Å [icosahedron]"}, "lowest_mixture_of_other_formulas": [{"formula": "V3Au", "space_group": "Pm-3n", "share_of_atoms": 0.5, "formation_energy_eV_per_atom": -0.121, "structure_is_from": "the Materials Project"}, {"formula": "V3Co", "space_group": "Pm-3n", "share_of_atoms": 0.5, "formation_energy_eV_per_atom": -0.16, "structure_is_from": "the Materials Project"}], "energy_above_that_mixture_meV_per_atom": 50}, "structure": {"cell": {"a": 4.749}, "sites": [["V", "6f", 0.2406, 0, 0.5], ["Co", "1a", 0, 0, 0], ["Au", "1b", 0.5, 0.5, 0.5]], "relaxed_in": "r²SCAN", "before_relaxation": {"source": "a calculated one from the Open Quantum Materials Database", "space_group": "Pm-3", "cell": {"a": 4.739}, "sites": [["V", "6f", 0.2366, 0, 0.5], ["Co", "1a", 0, 0, 0], ["Au", "1b", 0.5, 0.5, 0.5]]}}, "notes_on_the_results": {"notes": ["The magnetic order is undecided, since the lowest states are too close to rank with confidence.", "In its magnetic order, a distortion shifts atoms by up to 0.02 Å, which is averaged out in the structure that is given."]}, "run_times": {"relaxation_and_ground_state": ["The learned potential PET-OMat, first guess at the structure, which DFT may not use (8 atoms): 11 s on 4 vCPUs (AMD EPYC).", "Our DFT code, r²SCAN single point, 13 runs (8 atoms): from 7 s (432 k-points, light settings) to 40 s (432 k-points, spin-polarised, light settings) on 4 vCPUs (AMD EPYC), summing to 5.1 min.", "Our DFT code, r²SCAN single point, 7 runs (spin-polarised): from 13 s (8 atoms, 432 k-points, light settings) to 30 s (16 atoms, 6×6×6 k-mesh, light settings) on 16 vCPUs (AMD EPYC), summing to 2.7 min.", "Our DFT code, r²SCAN relaxation, 3 runs (spin-polarised): from 12 s (8 atoms, 432 k-points, 5 steps) to 42 s (16 atoms, 6×6×6 k-mesh, 4 steps) on 16 vCPUs (AMD EPYC), summing to 80 s.", "Our DFT code, r²SCAN single point with band energies (8 atoms, 864 k-points, bands at 342 k-points, spin-polarised): 56 s on 16 vCPUs (AMD EPYC).", "Our DFT code, r²SCAN single point with density of states (8 atoms, 6×6×6 k-mesh, 12×12×12 k-mesh for the density of states, spin-polarised): 22 s on 16 vCPUs (AMD EPYC).", "Our DFT code, r²SCAN+SOC single point with density of states (8 atoms, 6×6×6 k-mesh, 12×12×12 k-mesh for the density of states): 3.8 min on 16 vCPUs (AMD EPYC).", "Together these used 2.8 vCPU-hours."]}}